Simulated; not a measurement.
{"formula": "SrCa3Mn2O8", "space_group": "P4mm", "property": "piezoelectric response", "method": {"name": "r²SCAN+U (U = 1.7 eV on Mn), from the Berry phases and stresses of strained cells, the Born charges and the vibrations at Γ, at 0 K, with those charges from Berry phases, and with the electronic permittivity in HSE06, in its magnetic order and averaged over that order's domains", "program": "dft", "known_error": "In our tests of r²SCAN on three crystals like wurtzite, d₃₃ was 2 to 20% from the measured one, and a soft crystal's coefficients, or those whose electrons' and atoms' parts largely cancel, can be much further off; none of those tests was on a magnet."}, "notes": ["Perturbation theory here doesn't take r²SCAN with spin, so the electronic permittivity, on which k² and g rest in part, is HSE06's. In our tests HSE06's electronic permittivity was 5% below the measured one in MnO, and 7 to 25% below PBEsol+U's in four oxides.", "The coefficients are the independent ones of one structural domain, in Voigt's notation, with x along a and y in the plane of a and b. e is for a held strain, and d for a free crystal. Both change sign in the inverted crystal.", "The remaining notes are on the crystal's structure and ground state.", "In our tests on oxides, the gap in r²SCAN with a U missed measured ones by 0.5 eV on average, and was about as often too wide as too narrow.", "r²SCAN+U can choose the wrong magnetic order, or give one to a crystal that really has none."], "structure": {"cell": {"a": 3.717, "c": 11.996}, "sites": [["Sr", "1a", 0, 0, 0], ["Ca", "1a", 0, 0, 0.2929], ["Ca", "1b", 0.5, 0.5, 0.4995], ["Ca", "1b", 0.5, 0.5, 0.786], ["Mn", "1a", 0, 0, 0.6413], ["Mn", "1b", 0.5, 0.5, 0.1516], ["O", "1a", 0, 0, 0.4817], ["O", "1a", 0, 0, 0.8003], ["O", "1b", 0.5, 0.5, 0.3108], ["O", "1b", 0.5, 0.5, 0.9857], ["O", "2c", 0.5, 0, 0.1535], ["O", "2c", 0.5, 0, 0.6422]], "relaxed_in": "r²SCAN+U (U = 1.7 eV on Mn)", "starting_structure": "a calculated one from the Materials Project"}, "values": {"largest_longitudinal_e_C_per_m2": 0.26, "largest_longitudinal_d_pC_per_N": 1.2, "largest_shear_d_pC_per_N": 3.4, "size_of_hydrostatic_d_pC_per_N": 0.8, "largest_longitudinal_g_mV_m_per_N": 7.1, "largest_thickness_coupling_k2_percent": 0.2, "largest_shear_thickness_coupling_k2_percent": 0.4, "largest_clamped_film_e31f_C_per_m2": 0.39, "largest_harvesting_figure_GPa": 0.73, "e_C_per_m2": {"e15": 0.29, "e31": -0.05, "e33": -0.26}, "d_pC_per_N": {"d15": 3.4, "d31": 0.1, "d33": -1.0}, "elastic_constants_GPa": {"C11": 299, "C12": 73.9, "C13": 85.5, "C33": 286, "C44": 83.7, "C66": 93.4}}, "ground_state": {"method": "r²SCAN+U", "program": "dft", "energy_above_hull_meV_per_atom": 14, "magnetic_order": "antiferromagnetic"}, "notes_on_the_results": {"notes": ["The longitudinal e is largest in size along c, at −0.26 C/m². Of that, 0.00 comes from the electrons with the atoms held, and −0.26 from the atoms' shifts, to which the vibration at 242 cm⁻¹ (70% Ca, 16% Mn and 14% O, by kinetic energy) gives −0.23.", "A plate's most nearly longitudinal thickness vibration has a coupling k² of up to 0.2%, with the plate's normal along c. Along it, the static permittivity with the cell held is 15.6, and the stiffness against stretching is 286 GPa. A shear thickness vibration's k² is up to 0.4%, with the normal along any direction normal to c. Its motion is along (x, y, z) = (0.00, 0.00, 1.00) if the normal lies along x, with an e of 0.29 C/m² in size and a stiffness at zero field of 83.7 GPa. The static permittivity along that normal is 27.3.", "In a film that its substrate holds in the plane, the transverse coefficient e₃₁,f, which is the charge on its faces for a stretch in the plane, is up to 0.39 C/m² in size, with the film's normal along any direction 57° from c. With that normal, e₃₁,f is −0.39 C/m² for a stretch along (x, y, z) = (−0.55, 0.00, 0.84) if the normal lies between x and z, against −0.08 for one across that. Of the −0.39, +0.02 comes from the electrons with the atoms held, and −0.41 from the atoms' shifts, to which the vibration at 157 cm⁻¹ (60% Ca and 30% O, by kinetic energy) gives −0.28. The harvesting figure e₃₁,f²/ε is up to 0.73 GPa, with the normal along (x, y, z) = (0.81, 0.00, 0.59), where the film's relative permittivity is 23.3.", "In size, the largest longitudinal d is 1.2 pC/N, along any direction 59° from c. The largest voltage coefficient g of a plate with electrodes on its faces, which is d over the free crystal's permittivity, both along its normal, is 7.1 mV m/N, along c. The largest shear coefficient of any cut is 3.4 pC/N in size, with the field along any direction normal to c, and the shear in a plane that contains the field. The hydrostatic coefficient, which is the polarisation that an equal pressure on all sides gives, is 0.8 pC/N in size. For a field along the polar axis, in whichever sense gives the larger result, the least of the three principal strain coefficients is −0.1 pC/N. That is no further from zero than its error of 0.8 pC/N, so its sign isn't settled.", "For comparison, the crystal was relaxed again and calculated wholly in PBEsol, with a U of 3.9 eV on Mn. Its volume there is 1.1% smaller. Its gap on the k-mesh is then 1.00 eV. That gives a largest longitudinal e of 0.27 C/m² and d of 1.4 pC/N. That relaxation, and any run in PBEsol with phonons or Berry phases, count in this record's times, but not in its values."]}, "run_times": {"this_property": ["r²SCAN+U finite-difference Γ-point phonons with their ground state (28 atoms, 72 k-points, spin-polarised): 17 min on 16 vCPUs (AMD EPYC).", "r²SCAN+U single point with Berry-phase polarisation, 44 runs (28 atoms, spin-polarised): from 35 s (147 k-points) to 1.9 min (196 k-points) on 16 vCPUs (AMD EPYC), summing to 47 min.", "HSE06 single point (28 atoms, 24 k-points, spin-polarised): 45 s on 16 vCPUs (AMD EPYC).", "HSE06 DFPT permittivity and Born charges with their ground state (28 atoms, 24 k-points, further k-points of its own for the field's response, spin-polarised): 11 min on 32 vCPUs (AMD EPYC).", "PBEsol+U single point (28 atoms, 36 k-points, spin-polarised): 38 s on 4 vCPUs (AMD EPYC).", "PBEsol+U single point, 2 runs (28 atoms, spin-polarised): 21 s (128 k-points) and 23 s (144 k-points) on 16 vCPUs (AMD EPYC).", "PBEsol+U relaxation (28 atoms, 60 k-points, spin-polarised, 5 steps): 20 s on 16 vCPUs (AMD EPYC).", "PBEsol+U single point with band energies, 2 runs (28 atoms, 144 k-points, spin-polarised): 26 s (bands at 10 k-points) and 64 s (bands at 99 k-points) on 16 vCPUs (AMD EPYC).", "PBEsol+U DFPT Γ-point phonons, permittivity and Born charges with their ground state (28 atoms, 72 k-points, further k-points of its own for the field's response, spin-polarised): 4.7 min on 16 vCPUs (AMD EPYC).", "PBEsol+U single point with Berry-phase polarisation, 7 runs (28 atoms, 324 k-points, spin-polarised): 18 to 59 s each on 16 vCPUs (AMD EPYC), summing to 4.9 min.", "Together these used 27 vCPU-hours."]}}